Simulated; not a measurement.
{"property": "XPS core-level shifts at a defect", "host": "monoclinic HfO₂", "formula": "HfO2", "space_group": "P2_1/c", "defect": "an interstitial H next to an interstitial N", "symbol": "H_i–N_i(0)", "charge": 0, "series": ["Core-level shifts of N in monoclinic HfO₂", "Core-level shifts of the host's atoms around an interstitial guest next to an interstitial H in monoclinic HfO₂"], "method": "Every value is calculated by DFT, and not measured, in the plane-wave PAW program VASP 6.6.1. The cell has 144 sites, on a lattice from r²SCAN in our DFT code, with one mean-value k-point, a cutoff of 410 eV and the PAW files H, Hf_sv_GW, N and O. The start is the lowest state of this charge in an earlier search of many sites, shapes and spins, in r²SCAN and HSE06. Its relaxation is in the meta-GGA r²SCAN, as a closed shell. That state's bonds, charges and core levels are used to choose at most three atoms, within 5.5 Å of the defect. On that structure, r²SCAN, the screened hybrid HSE06 and the GGA PBEsol give each one's binding energy as the difference of two total energies (ΔSCF), without and with a whole core hole. Its electron leaves the cell, the valence electrons relax, and the atoms and the other core electrons are held. The hole has no spin, and there is no spin–orbit coupling. Such an energy holds a constant of the PAW file, so only its shift is given, from a reference in the same supercell. Our own code aligns each cell with the perfect one by its far atoms' core levels, and takes out the potential of a charged defect's images, as Kumagai and Oba's point charges (Phys. Rev. B 89, 195205) in the crystal's calculated static permittivity. Bader charges are from critic2, with the smooth valence density summed in the whole density's basins, so they can differ from all-electron ones. The warm-ups start from neutral atoms' density, which in a charged cell draws a harmless warning from VASP's mixer (BRMIX).", "definitions": "A positive shift is to a higher binding energy. It's that between two peaks of one sample, with one Fermi level, in the limit of few defects. A defect that moves the Fermi level also moves all the peaks together, which isn't counted. A charged defect's own potential is counted, with no screening by free carriers or by a nearby defect of the other sign. The initial-state part is from the Kohn–Sham core level in the ground state, and the screening part is the rest, which is negative where the electrons screen the hole better than at the reference. The final state is the one that an SCF with a closed shell reached, and there are no satellites, widths or intensities. Few atoms lie beside a dilute defect, so a shift doesn't show that its peak could be seen. A small v is a vacancy.", "lab_check": "This method missed its lab check, whose mark was a mean miss of 25%. On 36 shifts of a host's atom with one or two known bonds changed, r²SCAN's mean miss was 0.63 eV, or 56% of the measured shifts' mean size (59% in HSE06 and 52% in PBEsol). Of the 34 that were measured at 0.3 eV or more, it gave 33 the right sign and 1 almost no shift, but it gave the smaller shift of Si–H in silicon the wrong sign. All are lines of O, C, Si, Ge or As, so no metal's line was checked, and none was measured at a lone defect in a bulk crystal. They are of the same bond at a surface, at an interface or in a film, where its strain, screening and charge differ. Our shift was too large in 13 of the 14 where our defect was charged (mostly O–H), and too small in 15 of the 22 where it was neutral. On 6 shifts between two forms of a guest, mostly in heavily doped or implanted samples, r²SCAN's mean miss was 2.55 eV (89%), with every sign right. Most of that miss is from two shifts in SiO₂ between forms of opposite charge, which it made about 2.5 times too large.", "known_error": "In our tests in r²SCAN, a cell about twice as large moved 35 shifts at 16 charged defects by a mean 0.02 eV (1.5% of their mean size) and at most 0.08, and 12 shifts at 6 neutral ones by a mean 0.04 eV (6%) and at most 0.15, at a deep defect in silicon. A cutoff of 600 eV with harder PAW files for the light elements moved 20 shifts by a mean 0.01 eV (0.7%). Like atoms' core levels in the perfect cells differ by up to 0.04 eV, and mostly by under 0.01, so a shift of under 0.1 eV means little. Searching 61 defects again, with three times the random moves, found a lower state at 7 of their 183 stable charges (4%).", "notes": ["H has no core level.", "In our tests on a few gas molecules, this PAW file for Hf, with its frozen core, made Hf 4f shifts from the HfO₂ molecule's line about 0.3 eV (19%) larger than all-electron ΔSCF's in PySCF."], "lines": [{"line": "N 1s", "atom": "N1", "which": "the defect's own N", "neighbours_in_r²SCAN": "1 H at 1.02 Å, 1 O at 1.49 Å and 4 Hf at 2.20 to 2.94 Å", "Bader_charge_in_r²SCAN_e": -0.87, "against": "the line of N_O(-1) in the same crystal", "shift_eV": {"r²SCAN": 3.67, "HSE06": 3.69, "PBEsol": 3.43}, "agreement_between_methods": "The three methods agree on the sign. They span 0.26 eV, or 7% of their mean size.", "parts_in_r²SCAN_eV": {"initial_state": 2.98, "screening": 0.69}, "alignment_and_images_included_in_r²SCAN_eV": 0.24, "reference_sites_in_r²SCAN": [{"neighbours": "4 Hf at 2.10 to 2.17 Å and 4 O at 2.57 to 2.70 Å", "Bader_charge_e": -1.7}]}, {"line": "Hf 4f", "atom": "Hf5", "which": "the Hf whose bonds the defect changes most, or one of several such, which is on or near a site of its own, 2.2 Å from the nearest part of the defect", "neighbours_in_r²SCAN": "7 O at 2.11 to 2.25 Å and 1 N at 2.20 Å", "Bader_charge_in_r²SCAN_e": 2.63, "against": "the line of Hf in the perfect crystal", "shift_eV": {"r²SCAN": 0.01, "HSE06": 0.02, "PBEsol": -0.01}, "agreement_between_methods": "The three methods agree that it's within 0.1 eV of zero. They span 0.03 eV.", "parts_in_r²SCAN_eV": {"initial_state": 0.1, "screening": -0.09}, "alignment_and_images_included_in_r²SCAN_eV": 0.07, "reference_sites_in_r²SCAN": [{"neighbours": "7 O at 2.04 to 2.25 Å", "Bader_charge_e": 2.65}]}, {"line": "O 1s", "atom": "O3", "which": "the O whose bonds the defect changes most, or one of several such, which is on or near a site of its own, 1.5 Å from the nearest part of the defect", "neighbours_in_r²SCAN": "1 N at 1.49 Å and 3 Hf at 2.18 to 2.21 Å", "Bader_charge_in_r²SCAN_e": -0.88, "against": "the line of O on the same kind of site in the perfect crystal", "shift_eV": {"r²SCAN": 2.2, "HSE06": 2.25, "PBEsol": 2.18}, "shift_from_the_mean_line_of_all_its_sites_eV": {"r²SCAN": 1.96, "HSE06": 1.99, "PBEsol": 1.94}, "agreement_between_methods": "The three methods agree on the sign. They span 0.07 eV, or 3% of their mean size.", "parts_in_r²SCAN_eV": {"initial_state": 2.12, "screening": 0.08}, "alignment_and_images_included_in_r²SCAN_eV": 0.07, "reference_sites_in_r²SCAN": [{"share": 0.5, "neighbours": "4 Hf at 2.14 to 2.25 Å", "Bader_charge_e": -1.35, "shift_from_the_mean_eV": 0.24}, {"is_this_atom's": true, "share": 0.5, "neighbours": "3 Hf at 2.04 to 2.14 Å", "Bader_charge_e": -1.29, "shift_from_the_mean_eV": -0.24}]}], "structure_in_r²SCAN": {"shape": "One N lies between the sites, with 1 H at 1.02 Å, 1 O at 1.49 Å and 3 Hf at 2.20 to 2.77 Å. One H lies between the sites, with 1 N at 1.02 Å and 2 O at 1.82 to 1.99 Å. Those two atoms are 1.02 Å apart.", "largest_force_eV_per_Å": 0.02, "triplet_above_the_closed_shell_at_this_structure_and_k_point_eV": 4.58, "nearest_and_most_shifted_atoms": {"columns": "atom, x, y and z (Å from the defect's middle), Bader charge (e), and initial-state shift (eV; Hf 4f, N 1s and O 1s) from its own site in the perfect crystal, or for one of the defect's own atoms from its reference", "rows": ["N1 -0.271 -0.376 -0.212 -0.87 +2.98", "H2 0.271 0.376 0.212 +0.43 –", "O3 -0.745 -1.163 0.955 -0.88 +2.12", "O4 1.242 1.391 1.367 -1.37 +0.07", "Hf5 -2.296 0.277 0.360 +2.63 +0.10", "Hf6 0.669 -2.386 -0.161 +2.62 +0.04", "O7 1.693 1.300 -1.240 -1.36 -0.03", "O8 -1.216 1.986 -0.258 -1.29 -0.21", "Hf9 0.218 -0.176 2.677 +2.64 +0.14", "O10 0.033 -1.936 -2.214 -1.29 -0.20", "Hf11 0.605 2.907 -0.050 +2.63 +0.01", "O12 1.719 -1.249 1.576 -1.35 +0.07", "Hf13 2.849 0.254 0.378 +2.65 +0.05", "O14 -1.486 0.914 2.240 -1.30 +0.01", "Hf15 1.032 -0.204 -2.650 +2.65 +0.08", "O16 2.266 -1.235 -1.061 -1.35 -0.08", "O17 0.853 1.312 3.999 -1.35 +0.13", "O18 1.336 -1.202 4.220 -1.35 +0.14", "O19 -0.712 -4.378 -2.941 -1.28 -0.11"]}, "references": {"N_O(-1)": "One N lies on a 4-fold site of O, with 4 Hf at 2.10 to 2.17 Å and 4 O at 2.57 to 2.70 Å. The site of O that holds N is of kind 1 of 2, which has 4 Hf at 2.14 to 2.25 Å in the perfect crystal."}, "primitive_cell_Å": ["5.1136 0.0000 -0.0068", "0.0000 5.1816 0.0000", "-0.8647 0.0000 5.2237"], "supercell_matrix": [[-1, 2, -1], [1, 2, 1], [2, -1, -1]], "nearest_image_Å": 12.4}, "run_times": ["r²SCAN relaxation in VASP, with core levels and a triplet's single point, 2 runs (144 to 146 atoms): 472 to 863 s each on 16 vCPUs (AMD EPYC).", "r²SCAN relaxation of the perfect cell in VASP, with core levels and Bader charges (144 atoms): 341 s on 16 vCPUs (AMD EPYC).", "r²SCAN single point in VASP, and its Bader charges in critic2, 3 runs (144 to 146 atoms): 187 to 274 s each on 16 vCPUs (AMD EPYC, Intel Xeon).", "r²SCAN single points without a core hole and with each, in VASP, from a semilocal warm-up, 4 runs (144 to 146 atoms): 404 to 891 s each on 16 vCPUs (AMD EPYC, Intel Xeon).", "HSE06 single point without a core hole, in VASP, from a semilocal warm-up, 3 runs (144 to 146 atoms): 1,096 to 2,280 s each on 16 vCPUs (AMD EPYC, Intel Xeon).", "HSE06 single point with a core hole, in VASP, from a semilocal warm-up, 7 runs (144 to 146 atoms): 1,254 to 2,102 s each on 16 vCPUs (AMD EPYC, Intel Xeon).", "PBEsol single points without a core hole and with each, in VASP, from a semilocal warm-up, 4 runs (144 to 146 atoms): 370 to 563 s each on 16 vCPUs (AMD EPYC).", "PBEsol single point without a core hole, in VASP, from a semilocal warm-up (144 atoms): 222 s on 16 vCPUs (AMD EPYC)."]}